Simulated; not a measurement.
{"formula": "Rb4ZrS4", "space_group": "P4_2/nmc", "property": "spin–orbit splittings at the band edges", "method": {"name": "r²SCAN with spin–orbit coupling", "program": "dft", "known_error": "In our tests on 11 semiconductors with no atom heavier than tellurium, r²SCAN's split-off energies were typically 5% under the measured ones (in Carrier and Wei, arXiv:cond-mat/0403409), while its gaps are usually too narrow, and its spin splittings have had only one test against measurement (Sakano et al., arXiv:1205.3005)."}, "notes": ["The bands, and so the gap, were made self-consistent with spin–orbit coupling, with no atom moved.", "The crystal has an inversion, which with time reversal keeps every level twofold, so no band's spins are split.", "The remaining notes are on the crystal's structure and ground state.", "The gap in r²SCAN+rVV10 is typically 20 to 30% too narrow, by our tests."], "caution": "The crystal's structure or ground state is in some doubt; see the notes after the results.", "values": {"r²SCAN_gap_without_the_coupling_eV": 3.68, "r²SCAN_gap_with_the_coupling_eV": 3.66, "valence_top_at": "Γ", "conduction_bottom_at": "Γ", "valence_spin_splitting_meV": 0, "valence_spin_splitting_coefficient_α_eV_Å": 0, "conduction_spin_splitting_meV": 0, "conduction_spin_splitting_coefficient_α_eV_Å": 0}, "structure": {"origin_choice": 2, "cell": {"a": 9.148, "c": 7.335}, "sites": [["Rb", "8g", 0.25, 0.029, 0.6136], ["Zr", "2a", 0.75, 0.25, 0.75], ["S", "8g", 0.25, 0.5357, 0.0591]], "relaxed_in": "r²SCAN+rVV10", "starting_structure": "a calculated one from the Alexandria database"}, "ground_state": {"method": "r²SCAN+rVV10", "program": "dft", "energy_above_hull_meV_per_atom": 9, "magnetic_order": "none"}, "notes_on_the_results": {"notes": ["Without the coupling, neither edge is a threefold level that lies clear of the other bands, so no split-off energy is given.", "The remaining notes are on the crystal's structure and ground state.", "The crystal lies 9 meV per atom above another structure of this formula, one built by analogy with a form of Rb₄SnS₄, in space group P-43n."]}, "run_times": {"this_property": ["r²SCAN single point, 2 runs (18 atoms): 6 s (3×3×3 k-mesh) and 14 s (72 k-points) on 4 vCPUs (Intel Xeon).", "r²SCAN single point with band energies (18 atoms, 3×3×3 k-mesh, bands at 27 k-points): 15 s on 16 vCPUs (Intel Xeon).", "r²SCAN single point with band energies (18 atoms, 3×3×3 k-mesh, bands at 8 k-points): 10 s on 4 vCPUs (Intel Xeon).", "r²SCAN+SOC single point with band energies (18 atoms, 3×3×3 k-mesh, with a search for the band edges over many further k-points): 25 s on 16 vCPUs (Intel Xeon).", "Together these used 13 vCPU-minutes."]}}